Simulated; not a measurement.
{"what": "Decomposition of Zn(C2H5)(hfac) in the gas", "formula": "ZnC7H6O2F6", "abbreviations": {"hfac": "hexafluoroacetylacetonate, C5HO2F6"}, "about": "The first step by which one uncharged molecule falls into two, in the gas, which competes with atomic layer deposition. Routes of several steps, chains of radicals, reactions between molecules and those on surfaces weren't searched, and any of them can be far faster. The molecule is a precursor, a co-reactant or a possible by-product of a cycle that deposits a conductor, and may never have been made. Formulas show which atoms are joined, and no multiple bonds.", "method": {"program": "The DFT code, in Gaussian basis sets, with all electrons and scalar relativity (X2C), but for the values that are marked as in plane waves.", "search": "The learned potential OrbMol-v2 searched each species' shapes, conformers and spins. It also ranked the breaking of every bond outside a ring, and the usual eliminations, in which an atom or group moves through a ring of up to six to another that then leaves. It sought the saddles of up to six with low products. DFT followed the loss of each ligand from a metal, and what the potential found likeliest of the rest. Retro-ene steps, those that break two bonds of a ring, and most within one alkyl group weren't searched.", "structures": "The lowest few forms of each low spin, and the saddles, were relaxed in PBE0-D3(BJ), which also gave the harmonic vibrations. That used x2c-TZVPPall on C and H, and the energies' basis on other atoms.", "energies": "Single points on those structures, each with a search for lower electronic states, in x2c-TZVPPall (quadruple zeta from K on) with added diffuse functions, and with no counterpoise correction. Open shells are unrestricted, and so is a singlet where that lowers it. Each species has the spin that is lowest in ωB97M-V, which is the main method, and a saddle has the molecule's. ωB97M(2) is a double hybrid, which can fail badly for a partly filled d shell.", "CCSD(T)": "On restricted Hartree–Fock orbitals, in x2c-TZVPPall, plus MP2's change on going to x2c-QZVPPall with added diffuse functions. Hf to Hg instead have cc-pwCVTZ-PP and cc-pwCVQZ-PP, with core potentials. The valence is correlated, with any shells just under it. It isn't extrapolated to a complete basis.", "plane_waves": "Four functionals that are used on metals' surfaces are shown for comparison, and enter no rate. They are PAW single points on the same structures and spins, with 10 Å or more between periodic images, and cutoffs centred on 510 or 570 eV. RPBE has no dispersion, and optB88-vdW is close kin to rev-vdW-DF2, so their agreement shows little.", "thermal_terms": "An ideal gas of rigid rotors with unscaled harmonic vibrations, in one conformer. The entropy of modes under about 100 cm⁻¹ is damped by Grimme's formula. All the methods share these terms, and the spin–orbit shift.", "charges_and_bond_orders": "Intrinsic charges come from the DFT code's own form of intrinsic atomic orbitals, and bond orders are Wiberg–Mayer indices in similar orbitals.", "rates": "A channel with a saddle has transition-state theory's rate, with no tunnelling. One without is a rough ceiling, as no path was calculated: the equilibrium constant, times the rate at which its products would rejoin at every collision of hard spheres 5 Å across. That ceiling and kT/h cap every channel. A barrier to rejoining, a change of spin or the need to line up can make the real rate lower by powers of ten. Each is then slowed to 100 Pa of N2 by Lindemann and Hinshelwood's formula, with strong collisions and harmonic states. They're forward rates alone, and an error of 10 kJ/mol changes one 8-fold at 300 °C. The shared entropies' error can be tenfold too, and isn't in the spread."}, "check_against_measurements": "On 36 measured main-group bond enthalpies (nearly all to H, halogens or alkyls, and none of them to Ga or In), ωB97M-V is off by a mean of 10 kJ/mol (3.1%), and passes the marks that were set beforehand. A check on 9 measured activation energies (of β-hydride elimination from alkyls of B, Al and Ga, and of the decay of SiH4, Si2H6 and GeH4) missed its marks, as only 5 gave a saddle in PBE0. With ωB97M-V added for such saddles, 9 of the same cases give one, and ωB97M-V is off by a mean of 10 kJ/mol (6.3%), and most on Si2H6, whose saddle lies under its products. Its changes between like molecules are 83% off, and too few are clear for a verdict. Bonds like this one missed the check: ωB97M-V puts the first bonds of ZnEt2, CdMe2 and HgMe2 15 to 26% over their measured values, and CCSD(T) is high too. Against 5 measured rates of silanes' and aluminium alkyls' eliminations at high pressure, the rates were off by a mean factor of 18.1 in ωB97M-V, 19.8 in PBE0-D3(BJ) and 86.0 in r²SCAN-D4. As free-energy barriers, in ωB97M-V, 8 differences between them of over 0.2 eV (0.68 on average) were 29% off, and 100% had the right sign. So ωB97M-V missed our pass mark (tenfold, with differences under 50% off and 85% right in sign). No transition metal's rate was checked, nor the slowing at low pressure.", "searched": {"starts_of_the_molecule": 36, "channels_ranked_by_the_learned_potential": 17, "saddles_sought": 4, "saddles_that_it_found": 3}, "channels": [{"reaction": "Zn(C2H5)(hfac) → Zn(hfac) + C2H5", "how": "a ligand leaves the metal", "products_less_the_molecule": {"enthalpy_at_298_K_kJ_per_mol": {"ωB97M-V": 286.9, "PBE0-D3(BJ)": 272.6, "r²SCAN-D4": 261.8, "ωB97M(2)": 288.1, "CCSD(T)": 294.2}, "agreement": "They agree on its sign, and span 32 kJ/mol, or 11% of ωB97M-V's.", "the_same_in_plane_waves": {"rev-vdW-DF2": 273.8, "r²SCAN+rVV10": 263.2, "optB88-vdW": 270.8, "RPBE": 247.1}, "PBE0-D3(BJ)_entropy_at_298_K_and_1_bar_J_per_mol_K": 180}, "ceiling_on_the_forward_rate_at_300_°C": {"log10_per_s_in_100_Pa_of_N2": {"ωB97M-V": -6.6, "PBE0-D3(BJ)": -5.3, "r²SCAN-D4": -4.3, "ωB97M(2)": -6.7, "CCSD(T)": -7.3}, "in_ωB97M-V": {"at_high_pressure": {"log10_per_s": -6.6, "Arrhenius_energy_kJ_per_mol": 288, "log10_of_the_prefactor_per_s": 19.6}, "log10_of_the_share_of_10_Pa_of_this_reactant_that_this_step_alone_would_split_at_equilibrium": -6.2}}}, {"reaction": "Zn(C2H5)(hfac) → ZnH(hfac) + C2H4", "how": "H moves from C to Zn through a ring of 4 atoms, and the bond between that Zn and C breaks", "products_less_the_molecule": {"enthalpy_at_298_K_kJ_per_mol": {"ωB97M-V": 99.3, "PBE0-D3(BJ)": 115.0, "r²SCAN-D4": 106.1, "ωB97M(2)": 103.2, "CCSD(T)": 102.9}, "agreement": "They agree on its sign, and span 16 kJ/mol, or 16% of ωB97M-V's.", "the_same_in_plane_waves": {"rev-vdW-DF2": 97.2, "r²SCAN+rVV10": 108.2, "optB88-vdW": 95.7, "RPBE": 84.3}, "PBE0-D3(BJ)_entropy_at_298_K_and_1_bar_J_per_mol_K": 144}, "saddle": {"notes": "It's the lowest of 24 tries with the learned potential, refined in PBE0-D3(BJ). Only the potential's own saddle, which lies close by, was followed downhill to both sides.", "over_the_molecule": {"enthalpy_at_298_K_kJ_per_mol": {"ωB97M-V": 196.0, "PBE0-D3(BJ)": 193.6, "r²SCAN-D4": 180.7, "ωB97M(2)": 196.8, "CCSD(T)": 193.9}, "agreement": "They agree on its sign, and span 16 kJ/mol, or 8% of ωB97M-V's.", "the_same_in_plane_waves": {"rev-vdW-DF2": 184.9, "r²SCAN+rVV10": 179.9, "optB88-vdW": 187.4, "RPBE": 194.4}, "PBE0-D3(BJ)_entropy_at_298_K_and_1_bar_J_per_mol_K": -19}, "in_PBE0-D3(BJ)": {"imaginary_wavenumber_cm⁻¹": 828, "breaking": [{"bond": "C–H", "length_Å": 1.671, "PBE0_order": 0.45}, {"bond": "Zn–C", "length_Å": 2.072, "PBE0_order": 0.2}], "forming": [{"bond": "Zn–H", "length_Å": 1.664, "PBE0_order": 0.15}], "atoms_Å": "Zn 0.000 0.000 0.000; C -1.636 0.907 0.890; H -2.071 1.629 0.212; H -1.371 1.255 1.879; C -1.958 -0.467 0.717; H -0.809 -1.454 0.013; H -1.960 -1.131 1.573; H -2.647 -0.763 -0.064; O 1.756 0.019 0.859; C 2.801 0.347 0.254; C 2.950 0.746 -1.072; H 3.934 0.993 -1.431; C 1.874 0.841 -1.953; O 0.665 0.601 -1.738; C 2.147 1.300 -3.396; F 3.437 1.549 -3.622; F 1.754 0.360 -4.254; F 1.463 2.413 -3.655; C 4.055 0.284 1.145; F 5.168 0.620 0.493; F 4.214 -0.949 1.622; F 3.918 1.115 2.178"}}, "forward_rate_at_300_°C": {"log10_per_s_in_100_Pa_of_N2": {"ωB97M-V": -5.7, "PBE0-D3(BJ)": -5.4, "r²SCAN-D4": -4.3, "ωB97M(2)": -5.7, "CCSD(T)": -5.5}, "in_ωB97M-V": {"at_high_pressure": {"log10_per_s": -5.7, "Arrhenius_energy_kJ_per_mol": 203, "log10_of_the_prefactor_per_s": 12.8}, "log10_of_the_share_of_10_Pa_of_this_reactant_that_this_step_alone_would_split_at_equilibrium": 0.0}}}, {"reaction": "Zn(C2H5)(hfac) → Zn(C2H5) + hfac", "how": "a ligand leaves the metal", "products_less_the_molecule": {"enthalpy_at_298_K_kJ_per_mol": {"ωB97M-V": 428.7, "PBE0-D3(BJ)": 419.0, "r²SCAN-D4": 421.8, "ωB97M(2)": 437.0, "CCSD(T)": 445.1}, "agreement": "They agree on its sign, and span 26 kJ/mol, or 6% of ωB97M-V's.", "the_same_in_plane_waves": {"rev-vdW-DF2": 404.8, "r²SCAN+rVV10": 424.4, "optB88-vdW": 402.0, "RPBE": 360.4}, "PBE0-D3(BJ)_entropy_at_298_K_and_1_bar_J_per_mol_K": 200}, "ceiling_on_the_forward_rate_at_300_°C": {"log10_per_s_in_100_Pa_of_N2": {"ωB97M-V": -18.6, "PBE0-D3(BJ)": -17.8, "r²SCAN-D4": -18.0, "ωB97M(2)": -19.4, "CCSD(T)": -20.1}, "in_ωB97M-V": {"at_high_pressure": {"log10_per_s": -18.6, "Arrhenius_energy_kJ_per_mol": 431, "log10_of_the_prefactor_per_s": 20.7}, "log10_of_the_share_of_10_Pa_of_this_reactant_that_this_step_alone_would_split_at_equilibrium": -12.1}}}, {"reaction": "Zn(C2H5)(hfac) → Zn + CH3CH2OC(CF3)CHC(CF3)O", "how": "an elimination", "products_less_the_molecule": {"enthalpy_at_298_K_kJ_per_mol": {"ωB97M-V": 184.5, "PBE0-D3(BJ)": 189.1, "r²SCAN-D4": 211.5, "ωB97M(2)": 192.0, "CCSD(T)": 205.9}, "agreement": "They agree on its sign, and span 27 kJ/mol, or 15% of ωB97M-V's.", "the_same_in_plane_waves": {"rev-vdW-DF2": 157.8, "r²SCAN+rVV10": 212.6, "optB88-vdW": 158.5, "RPBE": 153.3}, "PBE0-D3(BJ)_entropy_at_298_K_and_1_bar_J_per_mol_K": 111}, "saddle": "In 48 tries the learned potential found no saddle that joins these, which doesn't show that there is none. It has no rate."}], "these_channels_together": {"conditions": "10 Pa of the vapour in 100 Pa of N2. In ωB97M-V at 300 °C the fastest is Zn(C2H5)(hfac) → ZnH(hfac) + C2H4, which has the rate of its saddle. It's for single molecules, with no oligomer counted.", "fastest_of_them_at_300_°C": {"ωB97M-V": "Zn(C2H5)(hfac) → ZnH(hfac) + C2H4", "PBE0-D3(BJ)": "Zn(C2H5)(hfac) → Zn(hfac) + C2H5", "r²SCAN-D4": "Zn(C2H5)(hfac) → ZnH(hfac) + C2H4", "ωB97M(2)": "Zn(C2H5)(hfac) → ZnH(hfac) + C2H4", "CCSD(T)": "Zn(C2H5)(hfac) → ZnH(hfac) + C2H4"}, "log10_of_the_forward_rate_per_s": {"100 °C": {"ωB97M-V": -15.5, "PBE0-D3(BJ)": -15.2, "r²SCAN-D4": -13.4, "ωB97M(2)": -15.6, "CCSD(T)": -15.2}, "200 °C": {"ωB97M-V": -9.6, "PBE0-D3(BJ)": -9.3, "r²SCAN-D4": -7.9, "ωB97M(2)": -9.6, "CCSD(T)": -9.3}, "300 °C": {"ωB97M-V": -5.6, "PBE0-D3(BJ)": -5.1, "r²SCAN-D4": -4.0, "ωB97M(2)": -5.7, "CCSD(T)": -5.5}, "400 °C": {"ωB97M-V": -2.5, "PBE0-D3(BJ)": -1.6, "r²SCAN-D4": -0.7, "ωB97M(2)": -2.6, "CCSD(T)": -2.6}}, "spread_across_methods_in_powers_of_ten": {"100 °C": 2.2, "200 °C": 1.8, "300 °C": 1.7, "400 °C": 1.9}, "°C_at_which_the_forward_rate_reaches_0.01_per_s": {"ωB97M-V": 415, "PBE0-D3(BJ)": 385, "r²SCAN-D4": 360, "ωB97M(2)": 420, "CCSD(T)": 425}, "°C_at_which_Zn(C2H5)(hfac) → ZnH(hfac) + C2H4_alone_would_split_1%_of_10_Pa_of_its_reactant_at_equilibrium": {"ωB97M-V": 60, "PBE0-D3(BJ)": 110, "r²SCAN-D4": 80, "ωB97M(2)": 75, "CCSD(T)": 70}}, "species": [{"species": "Zn(C2H5)(hfac)", "spin_in_ωB97M-V": "singlet", "in_PBE0-D3(BJ)": {"ligands": [{"ligand": "C2H5", "count": 1, "distances_Å": {"Zn–C": [1.935]}, "summed_bond_order": 0.68, "intrinsic_charge_e": -0.51}, {"ligand": "hfac", "count": 1, "distances_Å": {"Zn–O": [1.967, 1.982]}, "summed_bond_order": 0.33, "intrinsic_charge_e": -0.81}], "centre's_charge_e": {"intrinsic": 1.31, "Bader": 1.06}, "dipole_moment_D": 0.5, "highest_filled_level_eV": -7.63, "orbital_gap_eV": 4.7, "zero_point_energy_kJ_per_mol": 346.5, "entropy_at_298_K_J_per_mol_K": 561, "atoms_Å": "Zn 0.000 0.000 0.000; C -1.766 -0.236 0.753; H -1.977 0.641 1.372; H -1.720 -1.082 1.444; C -2.876 -0.443 -0.274; H -2.706 -1.332 -0.885; H -3.850 -0.566 0.209; H -2.960 0.402 -0.960; O 1.838 0.194 0.674; C 2.870 0.342 -0.022; C 2.967 0.404 -1.408; H 3.935 0.536 -1.862; C 1.841 0.301 -2.219; O 0.650 0.146 -1.867; C 2.022 0.381 -3.746; F 3.295 0.547 -4.103; F 1.578 -0.739 -4.314; F 1.321 1.403 -4.233; C 4.156 0.461 0.815; F 5.245 0.619 0.062; F 4.320 -0.635 1.553; F 4.068 1.508 1.635"}}, {"species": "Zn(hfac)", "spin_in_ωB97M-V": "doublet", "in_PBE0-D3(BJ)": {"ligands": [{"ligand": "hfac", "count": 1, "distances_Å": {"Zn–O": [1.998, 1.998]}, "summed_bond_order": 0.36, "intrinsic_charge_e": -0.87}], "centre's_charge_e": {"intrinsic": 0.86, "Bader": 0.74}, "atoms_Å": "Zn 0.000 0.000 0.000; O 0.640 -0.998 -1.608; C 1.621 -1.779 -1.614; C 2.461 -2.122 -0.559; H 3.264 -2.816 -0.741; C 2.303 -1.602 0.723; O 1.441 -0.791 1.135; C 3.286 -2.048 1.820; F 3.923 -0.989 2.316; F 4.202 -2.907 1.372; F 2.620 -2.637 2.812; C 1.882 -2.410 -2.994; F 2.124 -1.455 -3.890; F 2.923 -3.243 -2.990; F 0.810 -3.094 -3.390"}}, {"species": "C2H5", "spin_in_ωB97M-V": "doublet", "in_PBE0-D3(BJ)": {"bond_lengths_Å": {"C–H": [1.08, 1.09, 1.1], "C–C": [1.48]}, "atoms_Å": "C 0.000 0.000 0.000; H -0.534 0.409 0.847; H -0.582 -0.301 -0.861; C 1.445 -0.302 0.085; H 1.968 0.394 0.744; H 1.925 -0.270 -0.895; H 1.629 -1.309 0.488"}}, {"species": "Zn(C2H5)", "spin_in_ωB97M-V": "doublet", "in_PBE0-D3(BJ)": {"ligands": [{"ligand": "C2H5", "count": 1, "distances_Å": {"Zn–C": [2.042]}, "summed_bond_order": 0.61, "intrinsic_charge_e": -0.51}], "centre's_charge_e": {"intrinsic": 0.52, "Bader": 0.28}, "atoms_Å": "Zn 0.000 0.000 0.000; C -0.171 -2.029 -0.160; H -1.070 -2.187 -0.761; H -0.374 -2.373 0.857; C 1.054 -2.689 -0.763; H 1.260 -2.327 -1.773; H 0.928 -3.775 -0.834; H 1.951 -2.511 -0.166"}}, {"species": "hfac", "spin_in_ωB97M-V": "doublet", "in_PBE0-D3(BJ)": {"bond_lengths_Å": {"C–O": [1.21], "C–C": [1.45, 1.55], "C–H": [1.08], "C–F": [1.32, 1.33, 1.34]}, "atoms_Å": "O 0.000 0.000 0.000; C 0.477 -0.516 -0.986; C -0.218 -1.626 -1.615; H -1.144 -1.882 -1.111; C 0.162 -2.397 -2.779; O 1.160 -2.242 -3.441; C -0.850 -3.508 -3.155; F -0.460 -4.177 -4.219; F -0.988 -4.362 -2.133; F -2.050 -2.968 -3.398; C 1.816 0.031 -1.541; F 2.754 -0.915 -1.517; F 2.228 1.045 -0.800; F 1.662 0.462 -2.792"}}, {"species": "ZnH(hfac)", "spin_in_ωB97M-V": "singlet", "in_PBE0-D3(BJ)": {"ligands": [{"ligand": "H", "count": 1, "distances_Å": {"Zn–H": [1.51]}, "summed_bond_order": 0.69, "intrinsic_charge_e": -0.46}, {"ligand": "hfac", "count": 1, "distances_Å": {"Zn–O": [1.959, 1.96]}, "summed_bond_order": 0.32, "intrinsic_charge_e": -0.8}], "centre's_charge_e": {"intrinsic": 1.26, "Bader": 1.03}, "atoms_Å": "Zn 0.000 0.000 0.000; H -0.267 -1.295 -0.728; O 1.543 1.200 0.136; C 1.591 2.259 0.806; C 0.588 2.821 1.590; H 0.780 3.743 2.110; C -0.658 2.216 1.714; O -1.054 1.150 1.186; C -1.724 2.890 2.596; F -1.290 4.026 3.142; F -2.081 2.069 3.582; F -2.804 3.167 1.870; C 2.944 2.984 0.704; F 2.990 4.087 1.451; F 3.175 3.332 -0.560; F 3.924 2.176 1.102"}}, {"species": "C2H4", "spin_in_ωB97M-V": "singlet", "in_PBE0-D3(BJ)": {"bond_lengths_Å": {"C–H": [1.08], "C–C": [1.32]}, "atoms_Å": "C 0.000 0.000 0.000; H 0.339 -0.491 0.905; H 0.673 0.726 -0.442; C -1.177 -0.274 -0.539; H -1.516 0.216 -1.444; H -1.849 -1.000 -0.097"}}, {"species": "Zn", "spin_in_ωB97M-V": "singlet"}, {"species": "CH3CH2OC(CF3)CHC(CF3)O", "spin_in_ωB97M-V": "singlet", "in_PBE0-D3(BJ)": {"bond_lengths_Å": {"C–H": [1.08, 1.09], "C–C": [1.35, 1.45, 1.5, 1.52, 1.55], "C–O": [1.21, 1.31, 1.44], "C–F": [1.32, 1.33, 1.34]}, "atoms_Å": "C 0.000 0.000 0.000; H -0.906 -0.596 -0.125; H 0.271 0.416 -0.971; H -0.216 0.821 0.684; C 1.099 -0.878 0.529; H 0.862 -1.281 1.517; H 1.326 -1.711 -0.133; O 2.273 -0.058 0.662; C 3.247 -0.373 1.481; C 3.611 -1.544 2.041; H 4.373 -1.480 2.805; C 3.177 -2.886 1.693; O 2.676 -3.256 0.661; C 3.475 -3.937 2.795; F 3.129 -5.152 2.416; F 2.802 -3.633 3.913; F 4.780 -3.943 3.098; C 4.012 0.899 1.828; F 5.045 0.664 2.634; F 4.478 1.473 0.719; F 3.210 1.775 2.437"}}], "relaxed_again_in_plane_waves": {"method": "From the same search, relaxed in rev-vdW-DF2 with the spin held, and with vibrations by finite differences. Its entropy is harmonic, at 1 bar, with softer modes raised to 50 cm⁻¹.", "species": [{"species": "Zn(C2H5)(hfac)", "in_rev-vdW-DF2": {"spin": "singlet", "entropy_at_298_K_J_per_mol_K": 585, "wavenumbers_cm⁻¹_(imaginary_as_negative)": "11 14 16 30 47 84 96 104 131 142 182 230 241 245 251 252 301 337 362 456 483 490 504 535 565 572 628 647 715 716 758 788 817 925 932 945 1001 1076 1096 1098 1120 1130 1142 1175 1209 1219 1293 1370 1411 1450 1455 1457 1535 1608 2930 2946 2980 2987 3010 3163"}}]}, "run_times": ["search over shapes, conformers and spins, with the learned potential OrbMol-v2, 8 runs (6 to 22 atoms): 13 to 189 s each on 4 vCPUs (AMD EPYC, Intel Xeon).", "rev-vdW-DF2 relaxations and vibrations in plane waves, in the DFT code (22 atoms): 1,779 s on 16 vCPUs (AMD EPYC).", "single points in four functionals in plane waves, in the DFT code, 4 runs (21 to 22 atoms): 124 to 157 s each on 16 vCPUs (AMD EPYC).", "PBE0-D3(BJ) relaxations and vibrations, in the DFT code (22 atoms): 318 s on 16 vCPUs (AMD EPYC).", "single points in four functionals, with PBE0's charges and bond orders, in the DFT code, 2 runs (22 atoms): 103 to 171 s each on 16 vCPUs (AMD EPYC).", "survey of the ways to fall apart, with the learned potential OrbMol-v2 (22 atoms): 109 s on 4 vCPUs (AMD EPYC).", "CCSD(T) in a triple-zeta basis, and MP2 in a quadruple-zeta one, in the DFT code, 6 runs (14 to 22 atoms): 38 to 78 s each on one H200.", "PBE0-D3(BJ) relaxations and vibrations, in the DFT code, 4 runs (14 to 21 atoms): 176 to 517 s each on 8 vCPUs (AMD EPYC).", "single points in four functionals, with PBE0's charges and bond orders, in the DFT code, 4 runs (14 to 21 atoms): 72 to 177 s each on 8 vCPUs (AMD EPYC).", "single points in four functionals in plane waves, in the DFT code, 7 runs (1 to 16 atoms): 59 to 307 s each on 8 vCPUs (AMD EPYC).", "PBE0-D3(BJ) relaxations and vibrations, in the DFT code, 4 runs (1 to 8 atoms): 5 to 124 s each on 4 vCPUs (AMD EPYC).", "single points in four functionals, with PBE0's charges and bond orders, in the DFT code, 4 runs (1 to 8 atoms): 10 to 35 s each on 4 vCPUs (AMD EPYC).", "CCSD(T) in a triple-zeta basis, and MP2 in a quadruple-zeta one, in the DFT code, 3 runs (1 to 7 atoms): 4 to 9 s each on 4 vCPUs (AMD EPYC).", "CCSD(T) in a triple-zeta basis, and MP2 in a quadruple-zeta one, in the DFT code (8 atoms): 75 s on 8 vCPUs (AMD EPYC).", "search for a saddle point, with the learned potential OrbMol-v2, 4 runs (22 atoms): 311 to 726 s each on 4 vCPUs (AMD EPYC).", "PBE0-D3(BJ) saddle search and vibrations, in the DFT code (22 atoms): 196 s on 16 vCPUs (AMD EPYC).", "single points in four functionals in plane waves, in the DFT code, in which at least one calculation stopped for want of memory (21 atoms): 109 s on 8 vCPUs (AMD EPYC)."]}